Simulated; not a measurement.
{"step": "Ti(N(CH3)2)2Cl2* + H* → Ti(N(CH3)2)2Cl* + HCl*", "covered_by": "H*, 19 in the cell, or 13.9 a nm²", "face": "C54-TiSi₂(111)", "about": "Part of a network of reactions for the thermal atomic layer deposition of TiSi2 on itself. The slab was cut from the crystal at rev-vdW-DF2's lattice (a = 4.805, b = 8.267, c = 8.541 Å), and is 6.9 Å thick, with its lowest 42% of atoms held and Si outermost. In rev-vdW-DF2 it had the lowest surface energy of 26 endings of 9 low-index faces that aren't polar, each in its smallest cell, at chemical potentials midway between those of the film's equilibria with its two neighbouring solids. In rev-vdW-DF2's tests of this slab with Cl, CO and an adatom, a finer k-mesh than the energies' moved an energy of adsorption by up to 0.01 eV (1.1%), a wider cell (where the site was the same) by 0.006 eV (0.5%), and more held layers by 0.04 eV (3.5%), where the percentages are of those energies' mean size. The film is taken to be this form of the crystal, though it may grow in another, or be amorphous.", "method": "Plane-wave PAW DFT in our DFT code. rev-vdW-DF2 made the structures and vibrations, from starts that learned potentials proposed, and r²SCAN+rVV10, optB88-vdW and RPBE are single points on those structures. optB88-vdW is close kin to rev-vdW-DF2, so their agreement shows little. RPBE has no dispersion, so it binds large fragments too weakly, to the slab and to each other. A star marks what is adsorbed. Energies are electronic, with no zero-point energy unless they say so. PET-MAD ran with D3 dispersion. The slab is Ti24Si48, with its lowest 30 atoms held, in a cell of 1.36 nm² by 27.5 Å, with a dipole correction. Its k-mesh is 2×2 shifted for structures and 3×3 for energies, which are extrapolated from a Gaussian smearing of 0.2 eV. Each energy had a search for lower electronic states. rev-vdW-DF2's also tested for a magnet, and the other methods have spin only where it found one. In a bond or a structure the slab's atoms are marked (s) and the layer's (l), and z is from the slab's highest atom under the layer alone. Atoms count as bonded within 1.22 times the sum of their covalent radii plus 0.1 Å, and hollows of different stacking aren't told apart. Wavenumbers are with the slab held still, so by the reduced mass the stretch of a bond to one of its atoms is too low, by up to about half where that atom is much the lighter. The layer is held still too, so the stretch of a heavy atom's bond to one of its light atoms can be several times too low. The layer's copies are spectators, and whatever the equation names is added to them. Every structure has that same count, which stay whole on the slab but are arranged anew, and its energy is taken against the layer alone, as its own search arranged it, which needn't be the lowest way. What is added can squeeze the spectators into the rest of a small cell, which can cost more than on a wide face at this coverage. Only a metal atom that is added, bare or in a complex, may bond to spectators, and not if one of its ligands is their like. Any other bond to one counts as another species, and so as another step. Whether such a layer would form, or last at a process's temperature, isn't tested here. Each reactant and product is at its lowest found, in a cell of its own with the whole layer. But Ti(N(CH3)2)2Cl2* was sought by landing the free molecule, so a lower form may lie behind a barrier. A path may pass through such a form, and the values still count from the given one.", "the_layer_alone_in_rev-vdW-DF2": {"copies_by_their_bonds": {"H to 1 Si and 1 Ti": 13, "H to 1 Si": 6}, "it_rebuilds_the_face": "It moves atoms of the slab by up to about 1.3 Å."}, "search": "The learned potential PET-MAD began 18 scans and 40 guesses with the bonds half made, tried tops in 64 further arrangements of the spectators, and refined the lowest. DFT tried 2 of its lowest paths, and a lower one may exist. Moves between sites, of the spectators too, are taken to be faster than the step.", "known_errors": ["Against 15 barriers of small molecules on Ru, Rh, Ir and NiAl, derived from measurements (three are those of functionals that match molecular beams, one of them RPBE), the mean absolute error was 0.41 eV (46% of the mean size) in rev-vdW-DF2, 0.50 (55%) in r²SCAN+rVV10, 0.35 (39%) in optB88-vdW and 0.16 (18%) in RPBE. On average rev-vdW-DF2 put the 7 from the gas 0.56 eV (77%) too low, the 5 splittings on the surface 0.29 eV (31%) too low and the 3 recombinations 0.28 eV (22%) too high. In rev-vdW-DF2, 29 differences between them of over 0.2 eV (0.87 on average) were 58% off, and 86% had the right sign. So rev-vdW-DF2 missed our pass mark (0.2 eV and 25%, with differences under 50% off and 85% right in sign). RPBE met it. Trends between faces are barely tested. No measured case had a halogen, a precursor or a large ligand, or was on Mo or a silicide.", "In all 26 whole reactions that were checked against tabulated enthalpies (of metal halides, carbonyls and RuO₄), all four methods put the way from the gaseous precursor to the film too far uphill, by a mean 1.6 to 1.9 eV a molecule (47% to 57% of the mean size). Their spread doesn't show this error, and how it's shared among the steps is unknown.", "That check is of clean faces. Among spectators only two values were checked, water's binding among O on Ru and CO's barrier to burning among O on Rh (with 0.44 of a layer, against the measured 0.5), and the mean absolute error was 0.18 eV (20% of the mean size) in rev-vdW-DF2, 0.33 (37%) in r²SCAN+rVV10, 0.18 (21%) in optB88-vdW and 0.27 (30%) in RPBE. These are too few for a pass.", "A lower arrangement may exist. A fragment that is no step's reactant has seldom had such a start.", "Of 161 random states and tops on covered faces, a search twice as long from another seed found one lower by over 0.1 eV for 29 (18%), by 1.12 eV at most, and only a higher one for 25. It found one for 1 of the 2 that had none.", "In 14 random cases with no spin in the narrower cells, VASP's r²SCAN+rVV10 gave the saddles' heights over their two ends within 0.008 eV of this program's on average (1.0% of their mean size), and 0.04 eV at worst."], "outcome": "The top is a saddle that was converged on DFT's forces, with a negative curvature along its mode. DFT relaxations from its two sides gave the structures before and after it. Those could stop at 0.05 eV/Å, so either may be a shelf and no true minimum.", "top_above_the_reactants_eV": {"covered": {"rev-vdW-DF2": 2.23, "r²SCAN+rVV10": 2.34, "optB88-vdW": 2.34, "RPBE": 2.36, "range": "0.13 eV, 6% of their mean size (0.11 eV without RPBE)"}, "clean": {"rev-vdW-DF2": 1.86, "r²SCAN+rVV10": 1.98, "optB88-vdW": 1.92, "RPBE": 1.67}}, "rise_of_the_top_from_the_clean_face_eV": {"rev-vdW-DF2": 1.52, "r²SCAN+rVV10": 1.59, "optB88-vdW": 1.48, "RPBE": 1.1, "range": "0.49 eV, 34% of their mean size (0.11 eV without RPBE)", "signs": "agree"}, "rates": {"about": "By transition-state theory, at kT/h over the highest in free energy of the top and the two sides, with no tunnelling, diffusion or count of equivalent paths. Where two fragments meet, a constant is per site, and is to be multiplied by both coverages. The adsorbate's atoms vibrate harmonically on a rigid slab, with imaginary modes and those under 50 cm⁻¹ raised to that, which understates the entropy of what is loosely bound. They leave out the layer's own vibrations and the entropy of its arrangements. The products apart have no energy here, so no rise to them is counted.", "°C": [200, 300, 400], "forward": {"rev-vdW-DF2_zero_point_change_to_the_top_eV": -0.05, "rev-vdW-DF2_prefactor_over_the_top_at_300_°C_per_s": "9.6e+12", "log10_rate_constant_per_s": {"rev-vdW-DF2": [-10.4, -6.3, -3.3], "r²SCAN+rVV10": [-11.5, -7.2, -4.1], "optB88-vdW": [-11.6, -7.2, -4.2], "RPBE": [-11.8, -7.4, -4.3], "range": [1.4, 1.1, 1.0], "range_without_RPBE": [1.2, 0.9, 0.9]}}}, "in_rev-vdW-DF2": {"apart": {"Ti(N(CH3)2)2Cl2*": "it lies clear of the slab", "H*": "H to 1 Si and 1 Ti"}, "along_the_path": {"before": {"eV_against_the_top_on_the_structures_mesh": -1.27, "parting_Ti1–Cl21_Å": 2.26, "forming_Cl21–H22_Å": 2.72, "bonded": "H to 1 Si and 1 Ti"}, "top": {"eV_against_the_top_on_the_structures_mesh": 0.0, "parting_Ti1–Cl21_Å": 3.2, "forming_Cl21–H22_Å": 1.35, "bonded": "Ti to 1 Si"}, "after": {"eV_against_the_top_on_the_structures_mesh": -0.52, "parting_Ti1–Cl21_Å": 6.53, "forming_Cl21–H22_Å": 1.32, "bonded": "Ti to 1 Si"}}, "at_the_top": {"bonds_to_the_slab_Å": {"Ti1–Si(s)": [2.75]}, "own_bonds_Å": {"Ti1–N6": 1.86, "C2–N6": 1.45, "N6–C7": 1.46, "Ti1–N15": 1.89, "C11–N15": 1.45, "N15–C16": 1.44, "Ti1–Cl20": 2.24, "Cl21–H22": 1.35}, "bader_charge_e": 0.39, "bader_charges_e": {"Ti1": 1.81, "C2": 0.33, "N6": -1.09, "C7": 0.32, "C11": 0.33, "N15": -1.1, "C16": 0.36, "Cl20": -0.59, "Cl21": -0.38}, "work_function_eV": {"the_layer_alone": 4.65, "with_it": 3.85}, "wavenumbers_cm-1": "73i 33 40 41 50 64 70 75 85 94 102 116 136 144 154 168 190 199 243 261 287 296 325 342 379 399 424 565 598 931 933 1038 1042 1048 1051 1098 1100 1129 1161 1241 1244 1386 1389 1401 1409 1412 1414 1428 1432 1432 1436 1454 1455 1996 2867 2873 2881 2891 2906 2925 2932 2937 2941 2985 3011 3032", "to_the_nearest_spectators_Å": ["H4–H(l) 2.15", "H14–H(l) 2.47", "H22–H(l) 2.66"], "structure_Å": "Ti1 0.00 0.00 2.70; C2 -1.20 2.67 3.31; H3 -0.16 2.99 3.18; H4 -1.82 3.15 2.53; H5 -1.56 3.02 4.29; N6 -1.30 1.23 3.21; C7 -2.65 0.71 3.40; H8 -2.68 -0.38 3.28; H9 -3.03 0.96 4.41; H10 -3.35 1.15 2.66; C11 1.35 -2.20 3.70; H12 2.23 -2.13 4.37; H13 0.95 -3.24 3.73; H14 1.71 -2.01 2.67; N15 0.34 -1.23 4.08; C16 -0.24 -1.44 5.39; H17 -0.98 -0.66 5.61; H18 0.54 -1.41 6.17; H19 -0.74 -2.42 5.46; Cl20 1.96 1.07 2.55; Cl21 -1.58 -2.75 2.25; H22 -1.86 -2.70 0.93; Si(s) -0.87 0.05 0.09; H(l) -3.54 3.62 1.32; H(l) 1.87 -2.17 0.21; H(l) -4.23 -1.81 0.12"}}, "notes": ["Ti(N(CH3)2)2Cl2* is bound differently on the clean face (Ti to 2 Si and 1 Ti; N to 1 Si (×2)), so the two faces' values are of unlike states."], "notes_on_the_results": {"doubts": ["Ti(N(CH3)2)2Cl2*, with the layer, moves an atom of the slab by about 1.3 Å, so it doesn't simply lie on the face as that was cut.", "H*, with the layer, moves an atom of the slab by about 1.4 Å, so it doesn't simply lie on the face as that was cut.", "The top, with the layer, moves an atom of the slab by about 1.45 Å, so it doesn't simply lie on the face as that was cut."]}, "run_times": ["a search for a fragment's layers with the learned potential PET-MAD (104 atoms): 2,263 s on 16 vCPUs (AMD EPYC).", "anneals by molecular dynamics, and relaxations with a learned potential, and not DFT (91 atoms): 90 s on one shared H100.", "relaxations with a learned potential, and not DFT (91 atoms): 2 s on one shared H100.", "rev-vdW-DF2 relaxation of a slab in our DFT code, 5 runs (91 atoms): 52 to 79 s each on 16 vCPUs (AMD EPYC).", "rev-vdW-DF2 single point on a slab in our DFT code, with a search for lower electronic states, 4 runs (91 to 113 atoms): 29 to 456 s each on 16 vCPUs (AMD EPYC, Intel Xeon).", "a search for a fragment's poses with the learned potential PET-MAD (93 atoms): 564 s on 16 vCPUs (AMD EPYC).", "a search for a step's saddles with the learned potential PET-MAD, 2 runs (94 to 113 atoms): 2,149 to 2,815 s each on 16 vCPUs (AMD EPYC).", "a search for a fragment's poses among spectators with the learned potential PET-MAD (112 atoms): 2,042 s on 16 vCPUs (AMD EPYC).", "rev-vdW-DF2 search for a saddle and its ends in our DFT code, with the learned potential PET-MAD choosing the steps (113 atoms): 2,013 s on 16 vCPUs (Intel Xeon).", "r²SCAN+rVV10 single point on a slab in our DFT code, with a search for lower electronic states, 2 runs (91 to 113 atoms): 131 to 250 s each on 16 vCPUs (AMD EPYC, Intel Xeon).", "optB88-vdW single point on a slab in our DFT code, with a search for lower electronic states, 2 runs (91 to 113 atoms): 84 to 127 s each on 16 vCPUs (Intel Xeon).", "RPBE single point on a slab in our DFT code, with a search for lower electronic states, 2 runs (91 to 113 atoms): 37 to 39 s each on 16 vCPUs (AMD EPYC).", "rev-vdW-DF2 force constants of an adsorbate by finite differences in our DFT code, 4 runs (113 atoms): 433 to 1,012 s each on 16 vCPUs (AMD EPYC, Intel Xeon)."]}